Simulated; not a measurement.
{"material": "amorphous In₉₂Sn₈ oxide", "nominal_atomic_percent": {"In": 36.22, "O": 60.63, "Sn": 3.15}, "how_its_cells_were_made": "The learned potential PET-MAD-S 1.6 cooled 6 melts of about 100 atoms (starting temperature 3100 to 3500 K) at 67 to 230 K/ps, with its pressure corrected to DFT's, to 45% of their starting temperature, and then to 300 K in a few ps. VASP, in r²SCAN+rVV10 without spin, then relaxed each glass's atoms and volume at 0 K. Springs kept the hot anions from pairing. So fast a quench leaves more disorder than a real glass has, and the composition may really crystallise or unmix.", "cells": 6, "density": {"method": "The volume that VASP's r²SCAN+rVV10 gave after the learned potential's quench.", "known_error": "It was 4% from the measured density (root mean square) in 45 oxide glasses and dense films.", "g_per_cm3": 6.91}, "thermal_conductivity": {"method": "Calculated by the harmonic theory of Allen and Feldman, in r²SCAN+rVV10 without spin, by our plane-wave PAW DFT code. That relaxed each cell's atoms again at its volume, to 0.003 eV/Å, and found its force constants by perturbation theory, at 500 eV and Γ. They were interpolated to 4×4×4 wavevectors, with the long-ranged forces of the Born charges. A mode's diffusivity sums its couplings to the others by the heat flux, and we gave that sum's delta function a Gaussian's standard deviation of 0.95 to 1 meV, which is four spacings of the lower half of the modes. The modes have Bose–Einstein statistics, and the structure is frozen at every temperature. Anharmonicity, the long free paths of sound waves, any electrons' heat and a film's interfaces are left out.", "known_error": "It usually reads low, and it failed its check on films. For about 55 bulk oxide glasses at room temperature, it gave a median 0.8 of the measured value, and 0.65 to 1.1 for eight in ten. About a quarter of those were measured as diffusivities, which we multiplied by our own heat capacities. For 19 oxide and nitride films the median was 0.8 too, but that range was 0.5 to 1.6, and it predicted the changes between one laboratory's films no better than assuming none. In–Zn and In–Ga–Zn oxides read 0.45 to 0.75, and no oxide of Hf or Zr could be checked. Other temperatures are nearly unchecked, and the cold values can be much lower still, as Si₃N₄'s was at 100 K.", "numerical_tests": "In tests on three to fourteen oxide cells each, other k-points, a higher cutoff or HSE06 moved the value at 300 K by under 2%. Twice the atoms moved Al₂O₃'s by 2%, and SiO₂'s by −1 ± 8%. VASP's force constants, with our own sum, agreed within 3% in two cells.", "at_300_k_w_per_m_k": 0.818, "its_standard_error_over_the_cells": 0.009, "by_cell_at_300_k_w_per_m_k": {"1": 0.817, "2": 0.823, "3": 0.821, "4": 0.848, "5": 0.817, "6": 0.782}, "thermal_diffusivity_at_300_k_mm2_per_s": 0.329, "by_temperature_w_per_m_k": {"100 K": 0.461, "150 K": 0.606, "200 K": 0.705, "250 K": 0.772, "300 K": 0.818, "400 K": 0.872, "500 K": 0.901, "600 K": 0.918}}, "minimum_thermal_conductivity": {"method": "Cahill and Pohl's formula, for comparison, with the speeds of sound from Voigt's averages of VASP's r²SCAN+rVV10 elastic constants. For those a learned potential proposed how the ions follow a strain.", "known_error": "For about 75 oxides and nitrides, the value at 300 K was a median 1.0 times the measured one, and 0.7 to 1.6 for eight in ten. Such cells' Young's moduli average about a fifth under the measured ones, so the speeds are probably a tenth low.", "longitudinal_and_transverse_speeds_km_per_s": [5.05, 2.53], "at_300_k_w_per_m_k": 0.9, "at_high_temperature_w_per_m_k": 1.0}, "thermodynamics": {"method": "Our harmonic sums over the same r²SCAN+rVV10 modes of our DFT code, at constant volume.", "known_error": "They weren't checked against measurements. They leave out anharmonicity, expansion, the glass transition and the configurational entropy.", "heat_capacity_j_per_g_k": {"100 K": 0.163, "150 K": 0.237, "200 K": 0.292, "250 K": 0.332, "300 K": 0.36, "400 K": 0.395, "500 K": 0.414, "600 K": 0.425}, "vibrational_entropy_at_300_k_j_per_k_and_mole_of_atoms": 22.2, "zero_point_energy_mev_per_atom": 60.4}, "vibrations": {"method": "Our sums over the same harmonic r²SCAN+rVV10 modes and Allen–Feldman diffusivities of our DFT code, with the cells pooled. A participation ratio is 1 where all atoms share a mode's energy equally.", "known_error": "They weren't checked against measurements. In four cells of various glasses, VASP's wavenumbers agreed within about 5 cm⁻¹ (root mean square). So small a cell describes the lowest band poorly, and overstates a localised mode's participation ratio.", "columns": ["per cent of the modes", "their mean diffusivity in mm²/s", "per cent of the conductivity at 300 K", "their mean participation ratio at Γ", "per cent of the infrared intensity at Γ, by the Born charges of every cell"], "by_wavenumber_per_cm": {"0 to 50": [1.8, 0.883, 6.0, 0.16, 0.2], "50 to 100": [9.8, 0.472, 17.5, 0.27, 1.2], "100 to 150": [12.6, 0.431, 20.2, 0.31, 2.7], "150 to 200": [9.8, 0.394, 14.1, 0.36, 4.6], "200 to 250": [8.7, 0.269, 8.1, 0.35, 6.4], "250 to 300": [7.0, 0.193, 4.5, 0.32, 8.9], "300 to 350": [6.7, 0.237, 5.0, 0.27, 13.4], "350 to 400": [7.0, 0.272, 5.6, 0.26, 17.6], "400 to 450": [7.1, 0.295, 5.7, 0.29, 16.7], "450 to 500": [7.1, 0.284, 5.1, 0.29, 10.5], "500 to 550": [6.9, 0.244, 3.9, 0.27, 6.7], "550 to 600": [6.0, 0.198, 2.5, 0.21, 4.5], "600 to 650": [4.9, 0.138, 1.3, 0.15, 2.8], "650 to 700": [3.1, 0.078, 0.4, 0.08, 2.4], "700 to 750": [1.3, 0.034, 0.1, 0.04, 0.9], "750 to 800": [0.3, 0.012, 0.0, 0.01, 0.2]}}, "dielectric_response": {"method": "Perturbation theory in r²SCAN+rVV10 by our DFT code, on a shifted 2×2×2 mesh, with the ions' part from the harmonic modes at Γ. One soft mode can dominate that part in a cell, so these are medians over every cell.", "known_error": "These weren't themselves checked against measurements. In 356 oxide cells both constants were a median 2% above those of a method in VASP, whose static constant erred by about 25% against measured oxides. That one was 1.6 to 1.8 times too high for five of nine films with much La or Zr, and only 0.4 to 0.6 of the four highest measured constants, those of Nb₂O₅, SrTa₂O₆, LaLuO₃ and a bismuth borate.", "electronic_dielectric_constant": 4.56, "static_dielectric_constant": 15.5, "mean_born_charges_e": {"In": 3.27, "O": -2.17, "Sn": 4.05}}, "notes_on_the_results": {"remarks": ["2 of the 6 melts showed Bragg peaks at first, and ended amorphous only when cooled again, faster."]}, "run_times": ["r²SCAN+rVV10 relaxation, perturbation theory with a field and Allen–Feldman sums in our DFT code, 6 runs (99 to 102 atoms): 591 to 731 s each on 16 vCPUs (AMD EPYC)."]}